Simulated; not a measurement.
{"formula": "CaLa3Ir", "space_group": "P-1", "property": "relaxed structure and formation energy", "method": {"name": "r²SCAN", "program": "our DFT code", "known_error": "On alloys and other crystals with few anions or none in our tests, it missed measured formation enthalpies by 0.05 eV per atom and volumes by 1.5% on average. Its competing phases and elements may have used any of our builds. Put on one zero, their energies agreed within 0.13 meV per atom in nine of ten, but about one magnetic run in fifty ended in another state."}, "notes": ["A learned potential took the relaxation's first steps, and DFT finished it. No distortion of lower symmetry was looked for, except any that an order of spins or orbitals brings, so the crystal may be unstable against one.", "The values with spin–orbit coupling rest on a further run, with no atom moved and the spins started along c. All the others leave it out. In our tests on six compounds, our DFT code and VASP differed by 0.01 eV per atom on average in the coupling's effect on the formation energy.", "The hull is built from a list of measured and predicted phases of these elements, in the same method. Most of those were relaxed by a learned potential and then loosely by DFT, which in a few left the potential's cell as it was.", "In our tests the cohesive energies of 22 transition metals missed by 0.4 eV per atom on average, and a compound carries its elements' errors in proportion.", "The states at the Fermi level are averaged over about 0.1 eV.", "A label such as La1 counts that element's sites, in the structure's order.", "The formation energy is relative to fcc Ca, double hcp La and fcc Ir.", "Our list of phases has no other structure of this formula, so none was compared.", "r²SCAN can give a metal moments that are too large, or that the real one lacks, and can choose the wrong order."], "values": {"formation_energy_eV_per_atom": -0.396, "energy_above_hull_meV_per_atom": 32, "cohesive_energy_eV_per_atom": 4.6, "band_gap_eV": 0.0, "states_at_fermi_level_per_eV_per_atom": 1.0, "unenhanced_sommerfeld_coefficient_mJ_per_K2_per_mol_of_atoms": 2.36, "density_g_per_cm3": 5.89, "volume_Å3_per_atom": 36.57, "magnetic_order": "ferromagnetic", "kind_of_order_is_decided_in_this_method": true, "net_moment_μB_per_formula_unit": 0.46, "formation_energy_with_spin_orbit_eV_per_atom": -0.382, "band_gap_with_spin_orbit_eV": 0.0, "states_at_fermi_level_with_spin_orbit_per_eV_per_atom": 0.98, "dimensions_of_bonding": 3, "is_polar": false, "nearest_neighbours_Å": {"La–Ir": 2.77, "Ca–Ir": 2.91}, "neighbours": {"Ca": "1 Ir at 2.91 Å", "La1": "1 Ir at 2.77 Å, 1 Ca at 3.85 Å and 4 La (1 at 3.86, 2 at 3.92 and 1 at 3.93 Å)", "La2": "2 Ir at 2.81 and 2.93 Å (95° apart), 9 La at 3.88 to 4.16 Å and 2 Ca at 3.94 and 4.03 Å", "La3": "2 Ir at 2.81 and 2.86 Å (97° apart), 7 La at 3.76 to 4.16 Å and 4 Ca at 3.94 to 4.06 Å", "Ir": "5 La at 2.77 to 2.93 Å and 1 Ca at 2.91 Å"}, "shortest_distances_of_other_pairs_Å": {"Ca–Ca": 3.83}, "lowest_mixture_of_other_formulas": [{"formula": "La3Ir", "space_group": "Pnma", "share_of_atoms": 0.8, "formation_energy_eV_per_atom": -0.535, "structure_is_from": "the Materials Project"}, {"formula": "Ca", "share_of_atoms": 0.2}], "energy_above_that_mixture_meV_per_atom": 32}, "structure": {"cell": {"a": 6.979, "b": 7.091, "c": 7.998, "alpha": 87.14, "beta": 70.24, "gamma": 79.06}, "sites": [["Ca", "2i", 0.251, 0.1185, 0.179], ["La", "2i", 0.2448, 0.6154, 0.9621], ["La", "2i", 0.2525, 0.6231, 0.4499], ["La", "2i", 0.2617, 0.1139, 0.6834], ["Ir", "2i", 0.5022, 0.2585, 0.3545]], "relaxed_in": "r²SCAN", "before_relaxation": {"source": "a calculated one from the Open Quantum Materials Database", "space_group": "P-1", "cell": {"a": 6.941, "b": 7.108, "c": 7.898, "alpha": 86.57, "beta": 69.59, "gamma": 79.26}, "sites": [["Ca", "2i", 0.2503, 0.1113, 0.1801], ["La", "2i", 0.2414, 0.6061, 0.9713], ["La", "2i", 0.2491, 0.623, 0.4585], ["La", "2i", 0.2602, 0.1108, 0.6885], ["Ir", "2i", 0.5, 0.2611, 0.3518]]}}, "run_times": {"relaxation_and_ground_state": ["The learned potential PET-MAD, first guess at the structure, which DFT may not use (10 atoms): 15 s on 4 vCPUs (AMD EPYC).", "Our DFT code, r²SCAN single point (10 atoms, 36 k-points, spin-polarised): 3.2 min on 4 vCPUs (Intel Xeon).", "Our DFT code, r²SCAN single point, 11 runs (10 atoms, 100 k-points, light settings): from 9 s to 90 s (spin-polarised) on 16 vCPUs, summing to 7.9 min.", "Our DFT code, r²SCAN relaxation, 4 runs (10 atoms): from 32 s (280 k-points, 2 steps) to 7.5 min (280 k-points, spin-polarised, 3 steps) on 16 vCPUs, summing to 12 min.", "Our DFT code, r²SCAN single point with band energies (10 atoms, 280 k-points, bands at 364 k-points, spin-polarised): 2.5 min on 16 vCPUs (AMD EPYC).", "Our DFT code, r²SCAN single point with density of states (10 atoms, 60 k-points, 480-point k-mesh for the density of states, spin-polarised): 48 s on 16 vCPUs (AMD EPYC).", "Our DFT code, r²SCAN+SOC single point with density of states (10 atoms, 60 k-points, 480-point k-mesh for the density of states): 3.7 min on 16 vCPUs (AMD EPYC).", "Together these used 7.3 vCPU-hours."]}}